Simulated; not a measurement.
{"formula": "LaSi", "space_group": "Pnma", "property": "relaxed structure and ground state", "method": {"name": "MS2", "program": "VASP 6.6.1", "in_general": "The crystal is relaxed with density functional theory in VASP, a plane-wave PAW code, using MS2, a meta-GGA functional, with spin. DFT starts from a learned potential's guess (PET-MAD or PET-OMat) where that lies near the starting structure, and from the starting structure too where the guess goes far. A few collinear magnetic orders are tried wherever a moment survives, and the relaxation keeps the starting symmetry unless such an order lowers it. All this is at 0 K, for perfectly ordered crystals, without zero-point energy, spin–orbit coupling, a Hubbard U or long-range dispersion forces. VASP gives the energies, forces and stresses, and our own optimiser moves the atoms and the cell, with the stress corrected for the finite cutoff. In our tests, runs on one structure settled in states up to 0.17 eV per atom apart, and volumes were up to 8% too small."}, "structure": {"cell": {"a": 8.437, "b": 3.974, "c": 6.018}, "sites": [["La", "4c", 0.1798, 0.25, 0.1127], ["Si", "4c", 0.0332, 0.25, 0.6154]], "relaxed_in": "MS2", "starting_structure": "a measured one from the Crystallography Open Database", "before_relaxation": {"space_group": "Pnma", "cell": {"a": 8.38, "b": 3.99, "c": 6.02}, "sites": [["La", "4c", 0.1801, 0.25, 0.1136], ["Si", "4c", 0.0303, 0.25, 0.6087]]}}, "values": {"volume_Å3_per_atom": 25.22, "density_g_per_cm3": 5.5, "formation_energy_eV_per_atom": -0.705, "band_gap_eV": 0.0, "magnetic_order": "none"}, "measured": ["Measured at an unlisted temperature: a = 8.380 Å, b = 3.990 Å and c = 6.020 Å (Raman and Steinfink, Acta Crystallographica 22, 688, 1967; COD 2310388). The relaxed volume is 0.2% larger. In the measured cell, the relaxed fractional coordinates put every atom within 0.05 Å of its measured place."], "notes_on_the_results": {"notes": ["Relaxed LaSi: space group Pnma, 8 atoms in the primitive cell, 25.22 Å³ per atom, 5.50 g/cm³", "Neighbours: La has 7 Si at 3.13 to 3.28 Å and 8 La (4 at 3.80, 2 at 3.87 and 2 at 3.97 Å). Si has 2 Si at 2.49 Å (106° apart) and 7 La at 3.13 to 3.28 Å.", "Formation energy: −0.705 eV per atom, from double hcp La (space group P6_3/mmc) and Si (space group Fd-3m).", "Magnetism: no moments. No lower state came from starting with parallel spins.", "Band gap (MS2): none, so it is a metal. The density of states at the Fermi level, averaged over about 0.1 eV, is 0.88 per eV per atom."]}, "run_times": {"this_calculation": ["VASP, MS2 single point, 4 runs (8 atoms): from 69 s (120 k-points, light settings) to 7.0 min (45 k-points, spin-polarised, light settings) on 4 vCPUs, summing to 16 min.", "The learned potential PET-OMat, finite-difference Hessian to precondition DFT's relaxation, 2 runs (8 atoms): 8 to 9 s each on 4 vCPUs (AMD EPYC).", "VASP, MS2 relaxation, 2 runs (8 atoms, 4 steps): 3.1 min (96 k-points) and 4.7 min (240 k-points) on 16 vCPUs.", "VASP, MS2 single point with band energies (8 atoms, 240 k-points, bands at 138 k-points): 4.3 min on 16 vCPUs (Intel Xeon).", "Together these used 4.3 vCPU-hours."]}}